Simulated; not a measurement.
{"formula": "CeCuSi", "space_group": "P6_3/mmc", "property": "plasma frequency and Fermi velocity", "method": {"name": "r²SCAN", "program": "The DFT code and BoltzTraP2 26.3.1", "known_error": "In our tests on 28 metals, its plasma frequencies missed the measured ones by 13% in the median and were mostly too high, most of all in the magnets Fe and FeSn, at 1.7 and 2.6 times the measured."}, "notes": ["BoltzTraP2 interpolated the bands from 864 irreducible k-points. The sums over the Fermi surface are at 300 K, without spin–orbit coupling. The plasma frequency is Drude's, unscreened. All electrons are taken to have one mean free path λ, which isn't calculated. Correlations that make electrons heavier are left out.", "These are the figures of the magnetic order that is given, and can change much with that order.", "Where Ce's 4f states lie at the Fermi level, their correlation can make the real velocity and plasma frequency far lower.", "The remaining notes are on the crystal's structure and ground state.", "r²SCAN leaves the 4f electron of trivalent Ce at the Fermi level, which can make an insulator a metal. A partly filled 4f shell has several states in r²SCAN, and a calculation can end in one that is up to 0.1 eV per atom above the lowest.", "r²SCAN can give a metal moments that are too large, or that the real one lacks, and can choose the wrong order."], "caution": "The crystal's structure or ground state is in some doubt; see the notes after the results.", "structure": {"cell": {"a": 4.167, "c": 8.175}, "sites": [["Ce", "2a", 0, 0, 0], ["Cu", "2c", "1/3", "2/3", 0.25], ["Si", "2d", "1/3", "2/3", 0.75]], "relaxed_in": "r²SCAN", "starting_structure": "a measured one from the Crystallography Open Database"}, "values": {"plasma_frequency_eV": 1.8, "rms_fermi_velocity_1e5_m_per_s": 2.35, "resistivity_times_mean_free_path_1e-16_ohm_m2": 46.0, "lowest_plasma_frequency_eV": 0.86, "highest_plasma_frequency_eV": 2.12, "resistivity_times_mean_free_path_along_best_axis_1e-16_ohm_m2": 35.0, "resistivity_times_mean_free_path_along_worst_axis_1e-16_ohm_m2": 124, "spin_polarisation_of_current_percent": -1}, "ground_state": {"method": "r²SCAN", "program": "dft", "energy_above_hull_meV_per_atom": 0, "magnetic_order": "ferromagnetic", "kind_of_order_is_decided_in_this_method": false}, "notes_on_the_results": {"notes": ["The plasma frequency is 2.12 eV in the ab plane and 0.86 along c, with a root mean square of 1.80.", "The resistivity times λ is 35.0 × 10⁻¹⁶ Ω m² in the ab plane and 124 along c, with a harmonic mean of 46.0.", "The mean plasma frequency is 1.27 eV for the majority spin and 1.28 eV for the minority spin, which add in squares. In these sums the two spins have 0.40 and 0.06 states per eV and atom, with root-mean-square velocities of 1.77 and 4.59 × 10⁵ m/s. With one relaxation time, the current's spin polarisation is 1%, in favour of the minority spin.", "The remaining notes are on the crystal's structure and ground state.", "Learned potentials relaxed some other structures of this formula and put them higher, and DFT didn't calculate them, so one may still be lower.", "The magnetic order is undecided, since the lowest states are too close to rank with confidence."]}, "run_times": {"this_property": ["r²SCAN single point with band energies (6 atoms, 864 k-points, bands at 64 k-points, spin-polarised): 70 s on 4 vCPUs (AMD EPYC).", "r²SCAN single point with band energies, 6 runs (6 atoms, 864 k-points, spin-polarised): from 26 s (bands at 320 k-points) to 54 s (bands at 364 k-points) on 16 vCPUs, summing to 4.2 min.", "BoltzTraP2, band interpolation and Boltzmann transport, 4 runs (6 atoms, 15 bands): from 5 s (64 irreducible k-points) to 10 s (864 irreducible k-points) on 4 vCPUs (Intel Xeon), summing to 28 s.", "Together these used 75 vCPU-minutes."]}}